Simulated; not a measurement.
{"formula": "MgHgSi2As4", "space_group": "I-4", "property": "surface energy and band edges", "of": {"face": "(0 0 1)", "terminations": ["half a plane of As, with HgSi at 1.39 Å beneath it as cut", "half a plane of As, with MgSi at 1.33 Å beneath it as cut"]}, "method": {"name": "r²SCAN on a slab, with HSE06 for the band edges that are marked so", "program": "dft", "known_error": "In our tests on ten faces, ionisation energies were on average 0.4 eV off in HSE06 and 0.8 in r²SCAN, and up to 1.1 and 1.7 too low (MgO), and seven faces' affinities 0.3 and 0.4 eV off on average, and up to 0.9 and 1.2; the surface energy is untested."}, "notes": ["The band edges are the crystal's own, and leave out the face's states in the gap, which either side may hold.", "The cut leaves half of one plane on each side, and a face that ends in a whole plane can have very different values.", "The cut breaks 5.7 Si–As (2.36 Å), 2.9 Hg–As (2.66 Å) and 2.9 Mg–As (2.60 Å) bonds per nm², for the two new faces together.", "The slab's two sides differ, so its energy and stress are their means, and any pair of numbers is in the order of the terminations.", "The slab is bare and stoichiometric. A learned potential (PET-OMat) chose its cut and starting positions, from which r²SCAN relaxed it, with its middle held. A reconstruction may have been missed.", "The values leave out spin–orbit coupling."], "caution": "Some of these results are doubtful; see the notes after them.", "values": {"mean_surface_energy_J_per_m2": 0.87, "ionisation_energy_eV": [5.38, 5.52], "electron_affinity_eV": [4.25, 4.38], "ionisation_energy_hse06_eV": [5.56, 5.71], "electron_affinity_hse06_eV": [4.07, 4.22], "filled_surface_states_above_valence_top_eV": 0.23, "empty_surface_states_below_conduction_bottom_eV": 0.13, "mean_tensile_surface_stress_averaged_over_directions_N_per_m": 1.2, "outer_atoms_move_out_from_slab_middle_A": [{"As": 0.14}, {"As": {"least": 0.12, "greatest": 0.23}}]}, "structure": {"cell": {"a": 5.901, "c": 10.878}, "sites": [["Mg", "2a", 0, 0, 0], ["Hg", "2c", 0, 0.5, 0.25], ["Si", "2b", 0, 0, 0.5], ["Si", "2d", 0, 0.5, 0.75], ["As", "8g", 0.2115, 0.2543, 0.6225]], "relaxed_in": "r²SCAN", "starting_structure": "a calculated one from the Open Quantum Materials Database", "slab": {"atoms": 64, "thickness_A": 21.8, "surface_cell": {"a": 5.9, "b": 11.8, "gamma": 90.0}}}, "ground_state": {"method": "r²SCAN", "program": "dft", "energy_above_hull_meV_per_atom": 17, "magnetic_order": "none"}, "notes_on_the_results": {"notes": ["Relaxing forms new As–As bonds of 2.55 Å.", "It moves Si atoms by up to 1.3 Å, so the values are of a face that has rearranged, and may no longer end as it was cut.", "Another cut of this face gives 0.85 J/m², as the mean of its two sides.", "Another cut of this face, which the learned potential puts about as low or lower, wasn't calculated to the end or failed a check.", "The remaining notes are on the crystal's structure and ground state.", "Without spin–orbit coupling, a narrow gap in r²SCAN of a compound of Sb, Te, Hg or Tl can be too wide as well as too narrow."]}, "run_times": {"this_property": ["The learned potential PET-OMat, first guess at the structure, which DFT may not use (8 atoms): 12 s on 4 vCPUs (AMD EPYC).", "The learned potential PET-OMat, screening and relaxations of candidate slabs, 3 runs (at most 128 atoms): from 80 s (1 face) to 7.4 min (14 faces) on 16 vCPUs, summing to 11 min.", "r²SCAN single point, 25 runs: from 16 s (40 atoms, 9 k-points, cell with vacuum) to 3.4 min (64 atoms, 48 k-points, cell with vacuum) on 16 vCPUs (AMD EPYC), summing to 27 min.", "r²SCAN single point, 7 runs: from 12 s (8 atoms, 60 k-points) to 36 s (24 atoms, 9 k-points, cell with vacuum) on 4 vCPUs, summing to 2.4 min.", "r²SCAN relaxation in a fixed cell (24 atoms, 9 k-points, cell with vacuum, 6 steps): 2.3 min on 4 vCPUs (Intel Xeon Platinum 8375C).", "r²SCAN relaxation in a fixed cell, 8 runs (cell with vacuum): from 43 s (48 atoms, 4 k-points, 10 steps) to 5.3 min (64 atoms, 24 k-points, 12 steps) on 16 vCPUs (AMD EPYC), summing to 16 min.", "r²SCAN single point with band energies, 3 runs (cell with vacuum): from 48 s (40 atoms, 9 k-points, bands at 20 k-points) to 3.3 min (64 atoms, 15 k-points, bands at 22 k-points) on 16 vCPUs (AMD EPYC), summing to 6.0 min.", "r²SCAN single point with band energies, 2 runs (8 atoms, bands at 1 k-point): 8 s (4×4×4 k-mesh) and 10 s (75 k-points) on 4 vCPUs (AMD EPYC).", "HSE06 single point with band energies (8 atoms, 75 k-points, bands at 3 k-points): 25 s on 16 vCPUs (AMD EPYC).", "HSE06 single point, 4 runs (cell with vacuum): from 30 s (24 atoms, 4 k-points) to 3.3 min (48 atoms, 6 k-points) on 16 vCPUs (AMD EPYC), summing to 8.1 min.", "Together these used 18 vCPU-hours.", "These runs were for 6 cuts of its faces together."]}}